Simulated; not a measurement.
{"formula": "ScCoIr2B2", "space_group": "Cmmm", "property": "plasma frequency and Fermi velocity", "method": {"name": "r²SCAN", "program": "The DFT code and BoltzTraP2 26.3.1", "known_error": "In our tests on 28 metals, its plasma frequencies missed the measured ones by 13% in the median and were mostly too high, most of all in the magnets Fe and FeSn, at 1.7 and 2.6 times the measured."}, "notes": ["BoltzTraP2 interpolated the bands from 1177 irreducible k-points. The sums over the Fermi surface are at 300 K, without spin–orbit coupling. The plasma frequency is Drude's, unscreened. All electrons are taken to have one mean free path λ, which isn't calculated. Correlations that make electrons heavier are left out.", "The remaining notes are on the crystal's structure and ground state.", "r²SCAN puts the magnetic metals Cr, Fe and Co too low in energy beside many of their compounds, so one that has been made can seem unstable, most of all where that element is among its competing phases."], "values": {"plasma_frequency_eV": 3.68, "rms_fermi_velocity_1e5_m_per_s": 5.19, "resistivity_times_mean_free_path_1e-16_ohm_m2": 19.6, "lowest_plasma_frequency_eV": 2.76, "highest_plasma_frequency_eV": 4.38, "resistivity_times_mean_free_path_along_best_axis_1e-16_ohm_m2": 14.8, "resistivity_times_mean_free_path_along_worst_axis_1e-16_ohm_m2": 32.9}, "structure": {"cell": {"a": 5.405, "b": 8.847, "c": 2.973}, "sites": [["Sc", "2a", 0, 0, 0], ["Co", "2c", 0.5, 0, 0.5], ["Ir", "4f", 0.25, 0.25, 0.5], ["B", "4i", 0, 0.3491, 0]], "relaxed_in": "r²SCAN", "starting_structure": "a calculated one, made by putting other elements into a structure from the Materials Project or the Crystallography Open Database and relaxing it with the learned potential PET-OMat"}, "ground_state": {"method": "r²SCAN", "program": "dft", "energy_above_hull_meV_per_atom": 49, "magnetic_order": "none"}, "notes_on_the_results": {"notes": ["The plasma frequency is 4.38 eV along c, 3.72 along b and 2.76 along a, with a root mean square of 3.68. On their own k-mesh, these sums have 0.23 states per eV and atom at the Fermi level.", "The resistivity times λ is 14.8 × 10⁻¹⁶ Ω m² along c, 18.3 along b and 32.9 along a, with a harmonic mean of 19.6."]}, "run_times": {"this_property": ["r²SCAN single point with band energies, 3 runs (6 atoms, 672 k-points): from 9 s (bands at 180 k-points) to 20 s (bands at 320 k-points) on 4 vCPUs (AMD EPYC), summing to 43 s.", "r²SCAN single point with band energies, 2 runs (6 atoms, 672 k-points): 9 s (bands at 1,177 k-points) and 12 s (bands at 462 k-points) on 16 vCPUs (AMD EPYC).", "BoltzTraP2, band interpolation and Boltzmann transport, 3 runs (6 atoms, 4 bands): from 5 s (180 irreducible k-points) to 9 s (1,177 irreducible k-points) on 4 vCPUs (Intel Xeon), summing to 20 s.", "Together these used 9.8 vCPU-minutes."]}}